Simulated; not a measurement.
{"formula": "AgNbO3", "space_group": "Pbcm", "property": "relaxed structure and ground state", "method": {"name": "rVV10", "program": "VASP 6.6.1", "in_general": "The crystal is relaxed with density functional theory in VASP, a plane-wave PAW code, using rVV10, a nonlocal van der Waals functional, with spin. DFT starts from a learned potential's guess (PET-MAD or PET-OMat) where that lies near the starting structure, and from the starting structure too where the guess goes far. A few collinear magnetic orders are tried wherever a moment survives, and the relaxation keeps the starting symmetry unless such an order lowers it. All this is at 0 K, for perfectly ordered crystals, without zero-point energy, spin–orbit coupling or a Hubbard U. VASP gives the energies, forces and stresses, and our own optimiser moves the atoms and the cell, with the stress corrected for the finite cutoff."}, "values": {"volume_Å3_per_atom": 12.64, "density_g_per_cm3": 6.54, "formation_energy_eV_per_atom": -2.052, "band_gap_eV": 1.68, "least_direct_gap_eV": 1.72, "magnetic_order": "none"}, "structure": {"cell": {"a": 5.627, "b": 5.699, "c": 15.761}, "sites": [["Ag", "4c", 0.2423, 0.25, 0], ["Ag", "4d", 0.2394, 0.2225, 0.25], ["Nb", "8e", 0.2561, 0.7207, 0.125], ["O", "4c", 0.8123, 0.25, 0], ["O", "4d", 0.3092, 0.772, 0.25], ["O", "8e", 0.0413, 0.0331, 0.6408], ["O", "8e", 0.4607, 0.0421, 0.1092]], "relaxed_in": "rVV10", "starting_structure": "a measured one from the Crystallography Open Database", "before_relaxation": {"space_group": "Pbcm", "cell": {"a": 5.546, "b": 5.603, "c": 15.636}, "sites": [["Ag", "4c", 0.2445, 0.25, 0], ["Ag", "4d", 0.2423, 0.2274, 0.25], ["Nb", "8e", 0.2548, 0.7234, 0.125], ["O", "4c", 0.8043, 0.25, 0], ["O", "4d", 0.3022, 0.7664, 0.25], ["O", "8e", 0.0334, 0.0273, 0.6387], ["O", "8e", 0.4662, 0.0364, 0.1113]]}}, "measured": ["Measured at 292 K: a = 5.546 Å, b = 5.603 Å and c = 15.636 Å (Fábry et al., Acta Crystallographica C, 2000; COD 1100916). The relaxed volume is 4.0% larger. In the measured cell, the relaxed fractional coordinates put every atom within 0.07 Å of its measured place."], "notes_on_the_results": {"notes": ["Relaxed AgNbO₃: space group Pbcm, 40 atoms in the primitive cell, 12.64 Å³ per atom, 6.54 g/cm³", "Neighbours: Ag1 has 9 O (3 at 2.42 and 6 at 2.78 to 2.92 Å) [3 more O at 3.17 to 3.21 Å]. Ag2 has 8 O at 2.48 to 2.75 Å [2 more O at 3.10 to 3.16 Å]. Nb has 6 O at 1.90 to 2.20 Å [NbO₆ octahedron, uneven bonds, angles 83 to 98°]. O1 has 2 Nb at 2.01 Å (158° apart) and 3 Ag (1 at 2.42 and 2 at 2.87 Å). O2 has 2 Nb at 2.01 Å (156° apart) and 2 Ag at 2.56 and 2.60 Å. O3 has 2 Nb at 1.90 and 2.20 Å (163° apart) and 3 Ag (1 at 2.48, 1 at 2.75 and 1 at 2.78 Å). O4 has 2 Nb at 1.91 and 2.18 Å (151° apart) and 3 Ag (1 at 2.42, 1 at 2.74 and 1 at 2.92 Å). The shortest Ag–Nb distance is 3.33 Å, Ag–Ag 3.92 Å and Nb–Nb 3.94 Å.", "Formation energy: −2.052 eV per atom, from fcc Ag (space group Fm-3m), bcc Nb (space group Im-3m) and O₂ molecules.", "Magnetism: no moments survive from a start with parallel spins.", "Band gap (rVV10): 1.68 eV, indirect, from a point near k = (0.42, 0.14, 0) to the zone-boundary point k = (0.5, 0.5, 0). The least direct gap is 1.72 eV, at a point near k = (0.5, 0.46, 0). Here k is in the reciprocal axes of the conventional cell."]}, "run_times": {"this_calculation": ["The learned potential PET-MAD, first guess at the structure, which DFT may not use (40 atoms): 9 s on 4 vCPUs (AMD EPYC).", "VASP, rVV10 single point, 2 runs (40 atoms): 9.6 min (50 k-points) and 18 min (12 k-points, spin-polarised, light settings) on 32 vCPUs (Intel Xeon).", "The learned potential PET-OMat, finite-difference Hessian to precondition DFT's relaxation (40 atoms): 17 s on 4 vCPUs (AMD EPYC).", "VASP, rVV10 relaxation (40 atoms, 12 k-points, 5 steps): 14 min on 32 vCPUs (Intel Xeon).", "VASP, rVV10 single point with band energies (40 atoms, 18 k-points, bands at 162 k-points): 60 min on 32 vCPUs (AMD EPYC).", "Together these used 54 vCPU-hours."]}}